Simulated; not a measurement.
{"formula": "KSrY(BO3)2", "space_group": "P2_1/m", "property": "refractive index and optical absorption", "method": {"name": "r²SCAN by independent particles, moved to HSE06's gap, without excitons, local fields, phonons or spin–orbit coupling", "program": "dft", "known_error": "In our tests on 54 crystals with direct gaps over 1.2 eV, it missed the refractive index measured below the gap by 3% on average, while Abbe numbers were about a quarter too high, and absorption near the edge was often only half the measured."}, "notes": ["The remaining notes are on the crystal's structure and ground state.", "The gap in r²SCAN is typically 20 to 30% too narrow, by our tests."], "structure": {"cell": {"a": 6.575, "b": 5.367, "c": 8.527, "beta": 105.33}, "sites": [["K", "2e", 0.1642, 0.25, 0.0271], ["Sr", "2e", 0.3225, 0.25, 0.4547], ["Y", "2e", 0.7388, 0.25, 0.2446], ["B", "2e", 0.5783, 0.25, 0.8243], ["B", "2e", 0.9154, 0.25, 0.6484], ["O", "2e", 0.7037, 0.25, 0.9808], ["O", "2e", 0.744, 0.25, 0.5136], ["O", "4f", 0.0012, 0.526, 0.2867], ["O", "4f", 0.4877, 0.5292, 0.257]], "relaxed_in": "r²SCAN", "starting_structure": "a calculated one from the Open Quantum Materials Database"}, "values": {"refractive_index_at_long_wavelengths": 1.7, "electronic_permittivity": 2.87, "refractive_index_at_589_nm": 1.71, "refractive_index_at_589_nm_by_polarisation": {"at 31° from a": 1.67, "along b": 1.73, "at 46° from c": 1.73}, "birefringence_at_long_wavelengths": 0.06, "birefringence_at_589_nm": 0.063, "abbe_number": 59, "onset_of_direct_absorption_at_1_per_μm_eV": 6.96, "onset_above_band_gap_eV": 1.27, "onset_of_direct_absorption_at_10_per_μm_eV": 7.44, "direct_absorption_at_589_nm_per_μm": 0, "efficiency_of_an_ideal_solar_cell_0.5_μm_thick_by_direct_absorption_percent": 0.0}, "ground_state": {"method": "r²SCAN", "program": "dft", "energy_above_hull_meV_per_atom": 0, "magnetic_order": "none"}, "notes_on_the_results": {"notes": ["Every transition is moved up by 1.04 eV, which makes the least direct gap 5.69 eV, as in HSE06. That is also its band gap.", "The transition across r²SCAN's least direct gap, at Γ, is forbidden or nearly so: its Kane energy 2|p|²/m is under 0.01 eV. The first transition at that point whose mean Kane energy is 1 eV or more lies 1.26 eV higher.", "Direct absorption that is under 1 per μm, but can still matter in a thick piece, begins at the least direct gap of 5.69 eV.", "Some polarisation reaches 1 per μm at 6.94 eV, and at 7.22 eV all of them do, a spread of 0.29 eV. The first polarisation lies along b and the last at 26° from a, 90° apart.", "Up to 13 eV, the mean ε₂, smoothed by 0.1 eV, has peaks of 4.3 at 9.2 eV and 3.5 at 10.2 eV.", "The onsets share the error of HSE06's gap. In our tests on crystals other than halides to which it gave 4 to 6 eV, HSE06 missed 14 measured band gaps by 0.4 eV on average, nearly always too narrow, and 28 edges of absorption by as much, either way."]}, "run_times": {"this_property": ["HSE06 single point with band energies (22 atoms, 18 k-points, bands at 4 k-points): 16 s on 16 vCPUs (Intel Xeon).", "r²SCAN single point with independent-particle optics (22 atoms, 60 k-points, 30-point k-mesh for the optics, 156 bands, k·p interpolation between the k-points): 1.8 min on 4 vCPUs (Intel Xeon).", "r²SCAN single point with independent-particle optics (22 atoms, 60 k-points, 1 k-point for the optics, 61 empty bands): 39 s on 4 vCPUs (Intel Xeon).", "Together these used 14 vCPU-minutes."]}}